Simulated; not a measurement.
{"formula": "Ba12RhAu5", "space_group": "C2/m", "property": "Mössbauer parameters", "of": {"nucleus": "197Au"}, "method": {"name": "r²SCAN+rVV10", "program": "dft", "known_error": "Those of linear gold(I) were 11 to 38% too small, and those of square-planar gold(III) up to 1.9 mm/s off, most of all where the measured one is near zero."}, "notes": ["Spin–orbit coupling is left out, which can move the gradients at and beside Au. In our tests it moved some heavy elements' by next to nothing, and Bi's in Bi₂Se₃ by over half.", "The line was fitted to shifts from −1.47 to +2.45 mm/s, so one outside that range may be further off."], "structure": {"cell": {"a": 8.096, "b": 14.013, "c": 15.267, "beta": 100.18}, "sites": [["Ba", "4i", 0.1282, 0, 0.3841], ["Ba", "4i", 0.2754, 0, 0.8871], ["Ba", "8j", 0.1265, 0.3334, 0.379], ["Ba", "8j", 0.1943, 0.1567, 0.1128], ["Rh", "2a", 0, 0, 0], ["Au", "2d", 0, 0.5, 0.5], ["Au", "4g", 0, 0.3334, 0], ["Au", "4h", 0, 0.1685, 0.5]], "relaxed_in": "r²SCAN+rVV10", "starting_structure": "a calculated one from the Alexandria database"}, "values": {"sites": {"Au1": {"isomer_shift_mm_per_s": null, "quadrupole_splitting_mm_per_s": 0.75, "Vzz_1e21_V_per_m2": 7.01, "asymmetry": 0.3, "Vzz_axis": "at 44° to its shortest bond (to Ba)"}, "Au2": {"isomer_shift_mm_per_s": null, "quadrupole_splitting_mm_per_s": -0.59, "Vzz_1e21_V_per_m2": -5.56, "asymmetry": 0.01, "Vzz_axis": "at 58° to its shortest bond (to Ba)"}, "Au3": {"isomer_shift_mm_per_s": null, "quadrupole_splitting_mm_per_s": 0.71, "Vzz_1e21_V_per_m2": 6.65, "asymmetry": 0.21, "Vzz_axis": "at 53° to its shortest bond (to Ba)"}}}, "ground_state": {"method": "r²SCAN+rVV10", "program": "dft", "energy_above_hull_meV_per_atom": 22, "magnetic_order": "none"}, "notes_on_the_results": {"notes": ["The parameters are for atoms at rest. Velocities are for the γ ray of 77.3 keV. The splitting has the sign of eQVzz, for the ground level's tabulated quadrupole moment Q of +547 mb (Stone, IAEA, INDC(NDS)-0833, 2021). A site's number counts its element's sites in the structure's order.", "At Au1 the isomer shift comes out as +9.02 mm/s.", "At Au2 the isomer shift comes out as +8.76 mm/s.", "At Au3 the isomer shift comes out as +9.02 mm/s.", "By Löwdin's projections in the DFT code, Au1's d orbitals hold 9.68 electrons, and dxy + dx²−y² − (dxz + dyz)/2 − dz² is 0.00, with z along the axis of Vzz; Au2's d orbitals hold 9.70 electrons, and dxy + dx²−y² − (dxz + dyz)/2 − dz² is −0.01, with z along the axis of Vzz; Au3's d orbitals hold 9.68 electrons, and dxy + dx²−y² − (dxz + dyz)/2 − dz² is 0.00, with z along the axis of Vzz. These counts move charge from anions to cations, so they compare only between sites with like neighbours, and to about 0.03 electron. A positive imbalance makes Vzz more positive, but uneven p orbitals, which aren't counted, often outweigh it.", "The isomer shift is against a source in Pt, from the density at the nucleus by a straight line that is fitted to the measured shifts of 12 sites. It misses those by nearly a fifth of their range, so the shift isn't given as a value."]}, "run_times": {"this_property": ["r²SCAN+rVV10 single point with electric field gradients (18 atoms, 252 k-points): 2.2 min on 16 vCPUs (Intel Xeon).", "r²SCAN+rVV10 single point with electric field gradients on a coarser k-mesh as a check (18 atoms, 135 k-points): 3.7 min on 4 vCPUs (Intel Xeon).", "r²SCAN+rVV10 single point (18 atoms, 135 k-points): 71 s on 16 vCPUs (AMD EPYC).", "Together these used 69 vCPU-minutes."]}}